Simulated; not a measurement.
{"formula": "Zr2VAlN", "space_group": "P4/mmm", "property": "relaxed structure and formation energy", "method": {"name": "r²SCAN", "program": "dft", "known_error": "On compounds other than oxides and halides in our tests, it missed measured formation enthalpies by 0.06 eV per atom and volumes by 1.6% on average. Its competing phases and elements may have used any of our builds. Put on one zero, their energies agreed within 0.13 meV per atom in nine of ten, but about one magnetic run in fifty ended in another state."}, "notes": ["A learned potential took the relaxation's first steps, and DFT finished it. No distortion of lower symmetry was looked for, except any that an order of spins or orbitals brings, so the crystal may be unstable against one.", "The hull is built from a list of measured and predicted phases of these elements, in the same method. Most of those were relaxed by a learned potential and then loosely by DFT, which in a few left the potential's cell as it was.", "In our tests the cohesive energies of 22 transition metals missed by 0.4 eV per atom on average, and a compound carries its elements' errors in proportion.", "The states at the Fermi level are averaged over about 0.1 eV.", "The formation energy is relative to ω-Zr (lower in r²SCAN than its usual form), bcc V, fcc Al and N₂ molecules.", "Our list of phases has no other structure of this formula, so none was compared."], "structure": {"cell": {"a": 4.552, "c": 3.813}, "sites": [["Zr", "2e", 0, 0.5, 0.5], ["V", "1a", 0, 0, 0], ["Al", "1c", 0.5, 0.5, 0], ["N", "1b", 0, 0, 0.5]], "relaxed_in": "r²SCAN", "before_relaxation": {"source": "a calculated one from the Alexandria database", "space_group": "P4/mmm", "cell": {"a": 4.566, "c": 3.843}, "sites": [["Zr", "2e", 0, 0.5, 0.5], ["V", "1a", 0, 0, 0], ["Al", "1c", 0.5, 0.5, 0], ["N", "1b", 0, 0, 0.5]]}}, "values": {"formation_energy_eV_per_atom": -0.922, "energy_above_hull_meV_per_atom": 115, "cohesive_energy_eV_per_atom": 5.81, "band_gap_eV": 0.0, "states_at_fermi_level_per_eV_per_atom": 0.74, "unenhanced_sommerfeld_coefficient_mJ_per_K2_per_mol_of_atoms": 1.75, "density_g_per_cm3": 5.77, "volume_Å3_per_atom": 15.8, "magnetic_order": "none", "dimensions_of_bonding": 3, "is_polar": false, "nearest_neighbours_Å": {"V–N": 1.91, "Zr–N": 2.28, "Zr–Al": 2.97}, "neighbours": {"Zr": "2 N at 2.28 Å (180° apart), 4 V at 2.97 Å, 4 Al at 2.97 Å and 4 Zr at 3.22 Å", "V": "2 N at 1.91 Å (180° apart), 8 Zr at 2.97 Å and 4 Al at 3.22 Å", "Al": "8 Zr at 2.97 Å and 4 V at 3.22 Å [cuboctahedron]", "N": "2 V at 1.91 Å (180° apart) and 4 Zr at 2.28 Å [NV₂Zr₄ octahedron]"}, "shortest_distances_of_other_pairs_Å": {"V–V": 3.81, "Al–Al": 3.81}, "lowest_mixture_of_other_formulas": [{"formula": "Zr3AlN", "space_group": "Cmcm", "share_of_atoms": 0.4, "formation_energy_eV_per_atom": -1.095, "structure_is_from": "the Materials Project"}, {"formula": "V3Al", "space_group": "Fm-3m", "share_of_atoms": 0.24, "formation_energy_eV_per_atom": -0.278, "structure_is_from": "our own calculations"}, {"formula": "ZrN", "space_group": "P6_3/mmc", "share_of_atoms": 0.24, "formation_energy_eV_per_atom": -1.953, "structure_is_from": "our own calculations"}, {"formula": "Zr2VAl3", "space_group": "R-3m", "share_of_atoms": 0.12, "formation_energy_eV_per_atom": -0.532, "structure_is_from": "Alexandria"}], "energy_above_that_mixture_meV_per_atom": 115}, "notes_on_the_results": {"notes": ["The ZrN in the mixture lies 16 meV per atom below a measured form, which is in space group Fm-3m (COD 1538058).", "No lower state came from starting with parallel or opposed spins. The first, coarse run had moments, which died in the relaxation."]}, "run_times": {"relaxation_and_ground_state": ["The learned potential PET-OMat, first guess at the structure, which DFT may not use (5 atoms): 9 s on 4 vCPUs (AMD EPYC).", "r²SCAN single point, 10 runs: from 4 s (5 atoms, 384 k-points, spin-polarised, light settings) to 16 s (10 atoms, 192 k-points, spin-polarised, light settings) on 4 vCPUs (AMD EPYC), summing to 86 s.", "r²SCAN relaxation, 3 runs (5 atoms): from 16 s (1,134 k-points, 4 steps) to 30 s (490 k-points, spin-polarised, 5 steps) on 4 vCPUs (AMD EPYC), summing to 63 s.", "r²SCAN single point with band energies (5 atoms, 504 k-points, bands at 237 k-points): 10 s on 4 vCPUs (AMD EPYC).", "Together these used 11 vCPU-minutes."]}}